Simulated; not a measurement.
{"formula": "Cr2ZrO8", "space_group": "P-3m1", "property": "electronic permittivity and Born charges", "method": {"name": "HSE06 perturbation theory, with the ions held, on the structure from r²SCAN+rVV10", "program": "dft", "known_error": "In our tests of HSE06 on 19 crystals without moments, the electronic permittivity was typically 2% from the measured one, and at worst 35% too low."}, "notes": ["The indices and the reflectance, at normal incidence, hold well below the gap and above the vibrations, and the polarisability is by Clausius and Mossotti's relation. A single permittivity is a mean over directions, and the single index and the reflectance follow from the mean electronic permittivity. The principal indices are listed lowest first, and the birefringence is their spread.", "Tensors have x along a and y in the plane of a and b, and a Born tensor is that of the atom at its site's listed position, with a row for each direction of the field. An element's sites are numbered in the structure's order.", "The structure's stability wasn't tested in HSE06.", "The remaining notes are on the crystal's structure and ground state.", "The gap in r²SCAN+rVV10 is typically 20 to 30% too narrow, by our tests."], "structure": {"cell": {"a": 5.708, "c": 5.334}, "sites": [["Cr", "2d", "1/3", "2/3", 0.3172], ["Zr", "1a", 0, 0, 0], ["O", "2d", "1/3", "2/3", 0.6112], ["O", "6i", 0.1739, 0.8261, 0.2183]], "relaxed_in": "r²SCAN+rVV10", "starting_structure": "a guess, made by putting other elements into another crystal's structure, and relaxing or resizing it with learned potentials"}, "values": {"electronic_permittivity": 4.15, "refractive_index": 2.04, "principal_refractive_indices": [1.884, 2.11, 2.11], "birefringence": 0.225, "reflectance_below_the_gap": 0.117, "electronic_polarisability_Å3_per_formula_unit": 18.4, "electronic_permittivity_tensor": [[4.45, 0, 0], [0, 4.45, 0], [0, 0, 3.55]], "born_charges_e": [{"site": "Cr", "mean": 4.24, "tensor": [[4.75, 0, 0], [0, 4.75, 0], [0, 0, 3.22]]}, {"site": "Zr", "mean": 7.87, "tensor": [[8.82, 0, 0], [0, 8.82, 0], [0, 0, 5.96]]}, {"site": "O1", "mean": -0.94, "tensor": [[-0.37, 0, 0], [0, -0.37, 0], [0, 0, -2.08]]}, {"site": "O2", "mean": -2.41, "tensor": [[-3.97, 1.8, -1.75], [1.8, -1.89, 1.01], [-1.21, 0.7, -1.37]]}]}, "ground_state": {"method": "r²SCAN+rVV10", "program": "dft", "energy_above_hull_meV_per_atom": 0, "magnetic_order": "none"}, "run_times": {"this_property": ["HSE06 single point (11 atoms, 36 k-points): 11 s on 16 vCPUs (AMD EPYC).", "HSE06 DFPT permittivity and Born charges with their ground state (11 atoms, 36 k-points, further k-points of its own for the field's response): 37 s on 16 vCPUs (AMD EPYC).", "Together these used 13 vCPU-minutes."]}}